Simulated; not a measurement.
{"formula": "NbPdPt6", "space_group": "Fmmm", "property": "Bader charges", "method": {"name": "r²SCAN, with Bader's analysis of the density", "program": "our DFT code", "known_error": "In our tests on over 100 crystals, our DFT code's and VASP's mean charges of an element differed by 0.01 e in the median, and by about 0.3 e at most, in perchlorates, where our DFT code's match a calculation with all the electrons."}, "notes": ["Sites are numbered by element in the order of the structure's list, and are given only where an element's atoms differ by 0.05 e or more.", "A Bader charge is not an oxidation state: in a salt it's usually smaller, and in an alloy it also counts how the atoms share the space.", "Our own script averages the atoms' charges, and gives any maximum of the density on a bond between two like atoms of a non-metal or metalloid to those atoms.", "Electrons between the atoms, as in an electride, count as an atom's unless the density has a maximum there.", "The values leave out spin–orbit coupling."], "values": {"mean_charges_e": {"Nb": 1.72, "Pd": -0.03, "Pt": -0.28}, "charges_of_unlike_sites_e": {"Pt1": -0.19, "Pt2": -0.33}, "mean_basin_volumes_Å3": {"Nb": 11.7, "Pd": 14.2, "Pt": 16.2}}, "structure": {"cell": {"a": 5.57, "b": 7.92, "c": 11.176}, "sites": [["Nb", "4a", 0, 0, 0], ["Pd", "4b", 0, 0, 0.5], ["Pt", "8i", 0, 0, 0.2472], ["Pt", "16j", 0.25, 0.25, 0.1237]], "relaxed_in": "r²SCAN", "starting_structure": "a calculated one from the Alexandria database"}, "ground_state": {"method": "r²SCAN", "program": "our DFT code", "energy_above_hull_meV_per_atom": 47, "magnetic_order": "none"}, "run_times": {"this_property": ["Our DFT code, r²SCAN single point with Bader charges (8 atoms, 800 k-points): 25 s on 4 vCPUs (AMD EPYC)."]}}